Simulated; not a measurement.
{"formula": "Zr2VMn3", "space_group": "R-3m", "property": "relaxed structure and formation energy", "method": {"name": "r²SCAN", "program": "dft", "known_error": "On magnetic metals in our tests, it missed measured formation enthalpies by 0.08 eV per atom and volumes by 2% on average. Its competing phases and elements may have used one too. Put on one zero, their energies agreed within 0.13 meV per atom in nine of ten, but about one magnetic run in fifty ended in another state."}, "notes": ["A learned potential took the relaxation's first steps, and DFT finished it. No distortion of lower symmetry was looked for, except any that an order of spins or orbitals brings, so the crystal may be unstable against one.", "The hull is built from a list of measured and predicted phases of these elements, in the same method. Most of those were relaxed by a learned potential and then loosely by DFT, which in a few left the potential's cell as it was.", "In our tests the cohesive energies of 22 transition metals missed by 0.4 eV per atom on average, and a compound carries its elements' errors in proportion.", "The states at the Fermi level are averaged over about 0.1 eV.", "The formation energy is relative to ω-Zr (lower in r²SCAN than its usual form), bcc V and antiferromagnetic δ-Mn (lower in r²SCAN than its usual form).", "r²SCAN can give a metal moments that are too large, or that the real one lacks, and can choose the wrong order.", "r²SCAN's large moments on Mn made several metals' volumes over 5% too large in our tests."], "structure": {"cell": {"a": 5.32, "c": 12.245}, "sites": [["Zr", "6c", 0, 0, 0.3766], ["V", "3a", 0, 0, 0], ["Mn", "9d", 0.5, 0, 0.5]], "relaxed_in": "r²SCAN", "before_relaxation": {"source": "a calculated one from the Alexandria database", "space_group": "R-3m", "cell": {"a": 5.119, "c": 11.953}, "sites": [["Zr", "6c", 0, 0, 0.3747], ["V", "3a", 0, 0, 0], ["Mn", "9d", 0.5, 0, 0.5]]}}, "values": {"formation_energy_eV_per_atom": -0.172, "energy_above_hull_meV_per_atom": 0, "cohesive_energy_eV_per_atom": 4.46, "band_gap_eV": 0.0, "states_at_fermi_level_per_eV_per_atom": 0.5, "unenhanced_sommerfeld_coefficient_mJ_per_K2_per_mol_of_atoms": 1.19, "density_g_per_cm3": 6.61, "volume_Å3_per_atom": 16.67, "magnetic_order": "ferrimagnetic", "kind_of_order_is_decided_in_this_method": true, "net_moment_μB_per_formula_unit": 4.11, "dimensions_of_bonding": 3, "is_polar": false, "nearest_neighbours_Å": {"V–Mn": 2.55, "Zr–Mn": 2.99}, "neighbours": {"Zr": "9 Mn (3 at 2.99 and 6 at 3.06 Å), 4 Zr (1 at 3.02 and 3 at 3.25 Å) and 3 V at 3.12 Å", "V": "6 Mn at 2.55 Å and 6 Zr at 3.12 Å [icosahedron]", "Mn": "2 V at 2.55 Å, 4 Mn at 2.66 Å and 6 Zr (2 at 2.99 and 4 at 3.06 Å) [icosahedron]"}, "lowest_mixture_of_other_formulas": [{"formula": "ZrMn2", "space_group": "P6_3/mmc", "share_of_atoms": 0.5, "formation_energy_eV_per_atom": -0.171, "structure_is_from": "the Materials Project"}, {"formula": "ZrVMn", "space_group": "Imma", "share_of_atoms": 0.5, "formation_energy_eV_per_atom": -0.156, "structure_is_from": "OQMD"}], "energy_above_that_mixture_meV_per_atom": -9}, "notes_on_the_results": {"notes": ["Another structure of this formula, one built by analogy with a form of Zr₂VRe₃, in space group P6_3/mmc, lies 14 meV per atom above the crystal."]}, "run_times": {"relaxation_and_ground_state": ["The learned potential PET-OMat, first guess at the structure, which DFT may not use (6 atoms): 11 s on 4 vCPUs (AMD EPYC).", "r²SCAN single point, 2 runs (6 atoms, spin-polarised): 12 s (98 k-points) and 19 s (8×8×8 k-mesh, light settings) on 4 vCPUs (AMD EPYC).", "r²SCAN single point, 3 runs (spin-polarised, light settings): from 37 s to 53 s (both of those: 12 atoms, 256 k-points) on 16 vCPUs (AMD EPYC), summing to 2.2 min.", "r²SCAN relaxation, 3 runs (spin-polarised): from 13 s (6 atoms, 484 k-points, 8 steps) to 46 s (12 atoms, 200 k-points, 7 steps) on 16 vCPUs (AMD EPYC), summing to 84 s.", "r²SCAN single point, 4 runs (spin-polarised): from 10 s (6 atoms, 8×8×8 k-mesh, light settings) to 33 s (12 atoms, 256 k-points, light settings) on 4 vCPUs (AMD EPYC), summing to 76 s.", "r²SCAN single point, 5 runs (spin-polarised): from 8 s (6 atoms, 8×8×8 k-mesh, light settings) to 38 s (12 atoms, 480 k-points) on 16 vCPUs (AMD EPYC), summing to 1.8 min.", "r²SCAN single point with band energies (6 atoms, 1,024 k-points, bands at 247 k-points, spin-polarised): 17 s on 16 vCPUs (AMD EPYC).", "Together these used 99 vCPU-minutes."]}}